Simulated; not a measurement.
{"formula": "K2AgSbS4", "space_group": "Pnn2", "property": "relaxed structure and formation energy", "method": {"name": "r²SCAN+rVV10", "program": "dft"}, "notes": ["The values with spin–orbit coupling rest on a further run, with no atom moved. All the others leave it out.", "The hull is built from a list of measured and predicted phases of these elements, in the same method. Most of those were relaxed by a learned potential and then loosely by DFT, which in a few left the potential's cell as it was.", "In our tests the cohesive energies of 22 transition metals missed by 0.4 eV per atom on average, and a compound carries its elements' errors in proportion.", "A label such as K1 counts that element's sites, in the structure's order.", "The formation energy is relative to bcc K, fcc Ag, rhombohedral Sb and orthorhombic S₈.", "Our list of phases has no other structure of this formula, so none was compared.", "r²SCAN+rVV10 puts Cu's and Ag's filled d levels too high, so such a compound's gap is typically 0.6 to 1.1 eV too narrow, and can close."], "values": {"formation_energy_eV_per_atom": -0.782, "energy_above_hull_meV_per_atom": 2, "cohesive_energy_eV_per_atom": 3.3, "band_gap_eV": 1.51, "gap_is_direct": true, "least_direct_gap_eV": 1.51, "density_g_per_cm3": 3.44, "volume_Å3_per_atom": 26.3, "magnetic_order": "none", "formation_energy_with_spin_orbit_eV_per_atom": -0.779, "band_gap_with_spin_orbit_eV": 1.51, "least_direct_gap_with_spin_orbit_eV": 1.51, "dimensions_of_bonding": 3, "is_polar": true, "nearest_neighbours_Å": {"Sb–S": 2.35, "Ag–S": 2.48, "K–S": 3.16}, "neighbours": {"K1": "8 S at 3.18 to 3.33 Å", "K2": "6 S (2 at 3.16, 2 at 3.19 and 2 at 3.36 Å)", "K3": "8 S at 3.25 to 3.83 Å, 2 Ag at 3.54 and 3.82 Å and 1 K at 3.79 Å [distorted KS₈ triangular dodecahedron]", "Ag1": "4 S (2 at 2.64 and 2 at 2.65 Å) [AgS₄, with angles of 89, 110, 117 and 127°]", "Ag2": "4 S (2 at 2.48 and 2 at 2.67 Å) [AgS₄, with angles of 92, 95, 125 and 163°]", "Sb": "4 S (1 at 2.35 and 3 at 2.36 Å) [SbS₄ tetrahedron, angles 104 to 113°]", "S1 and S3": "1 Sb at 2.36 Å, 1 Ag at 2.64 to 2.65 Å (Sb–S–Ag 83°) and 4 K at 3.16 to 3.38 Å", "S2": "1 Sb at 2.36 Å, 1 Ag at 2.48 Å (Sb–S–Ag 111°) and 3 K (1 at 3.26, 1 at 3.31 and 1 at 3.49 Å)", "S4": "1 Sb at 2.35 Å, 1 Ag at 2.67 Å (Sb–S–Ag 121°) and 4 K (3 at 3.18 to 3.36 and 1 at 3.83 Å)"}, "shortest_distances_of_other_pairs_Å": {"Ag–Sb": 3.32, "K–Sb": 3.92}, "lowest_mixture_of_other_formulas": [{"formula": "K3SbS4", "space_group": "Cmc2_1", "share_of_atoms": 0.438, "formation_energy_eV_per_atom": -1.079, "structure_is_from": "the Materials Project"}, {"formula": "KSbS2", "space_group": "C2/c", "share_of_atoms": 0.281, "formation_energy_eV_per_atom": -0.869, "structure_is_from": "the Materials Project"}, {"formula": "AgS2", "space_group": "Pa-3", "share_of_atoms": 0.141, "formation_energy_eV_per_atom": -0.093, "structure_is_by_analogy": true}, {"formula": "KAg5S3", "space_group": "P-62c", "share_of_atoms": 0.141, "formation_energy_eV_per_atom": -0.383, "structure_is_from": "the Materials Project"}], "energy_above_that_mixture_meV_per_atom": 2}, "measured": ["Measured at an unlisted temperature: a = 10.348 Å, b = 10.522 Å and c = 7.946 Å (Schimek et al., Journal of Solid State Chemistry, 1996; COD 1509425). The relaxed volume is 2.7% smaller. In the measured cell, the relaxed fractional coordinates put every atom within 0.20 Å of its measured place.", "Measured: volume 27.04 Å³/atom (diffraction)."], "structure": {"cell": {"a": 10.212, "b": 10.494, "c": 7.852}, "sites": [["K", "2a", 0, 0, 0], ["K", "2b", 0, 0.5, 0.3376], ["K", "4c", 0.2548, 0.2291, 0.4994], ["Ag", "2a", 0, 0, 0.5125], ["Ag", "2b", 0, 0.5, 0.7968], ["Sb", "4c", 0.2281, 0.7742, 0.5001], ["S", "4c", 0.0449, 0.7974, 0.3196], ["S", "4c", 0.075, 0.2783, 0.8438], ["S", "4c", 0.2145, 0.9486, 0.6881], ["S", "4c", 0.2182, 0.577, 0.64]], "relaxed_in": "r²SCAN+rVV10", "before_relaxation": {"source": "a measured one from the Crystallography Open Database", "space_group": "Pnn2", "cell": {"a": 10.348, "b": 10.522, "c": 7.946}, "sites": [["K", "2a", 0, 0, 0], ["K", "2b", 0, 0.5, 0.31], ["K", "4c", 0.2468, 0.2349, 0.5], ["Ag", "2a", 0, 0, 0.5039], ["Ag", "2b", 0, 0.5, 0.7769], ["Sb", "4c", 0.2272, 0.7746, 0.5005], ["S", "4c", 0.05, 0.7949, 0.3192], ["S", "4c", 0.0762, 0.2792, 0.8557], ["S", "4c", 0.2104, 0.9482, 0.6842], ["S", "4c", 0.2201, 0.5772, 0.6392]]}}, "notes_on_the_results": {"notes": ["DFT reaches this structure both by itself and after a learned potential has taken the relaxation's first steps. No distortion of lower symmetry was looked for, except any that an order of spins or orbitals brings, so the crystal may be unstable against one.", "Through its 4 S, Ag1 shares edges with 2 Sb. Through its 4 S, Ag2 shares corners with 4 Sb. Through its 4 S, Sb shares an edge with 1 Ag, and corners with 2 Ag. That count leaves out K.", "The relaxed crystal is itself among the listed phases, one from the Materials Project, and the Materials Project or the COD lists a sample in its space group.", "No moments survive from a start with parallel spins.", "The band gap is direct, at Γ. The valence bands are as high at the zone-boundary point k = (0.5, 0.5, 0.5), to within 0.01 eV. Here k is in the reciprocal axes of the conventional cell."], "on_the_method": {"known_error": "On compounds with a large volume per atom in our tests, it missed measured formation enthalpies by 0.06 eV per atom and volumes by 1.7% on average. Its competing phases and elements may have used any of our builds. Put on one zero, their energies agreed within 0.13 meV per atom in nine of ten, but about one magnetic run in fifty ended in another state."}}, "run_times": {"relaxation_and_ground_state": ["The learned potential PET-MAD, first guess at the structure, which DFT may not use (32 atoms): 19 s on 4 vCPUs (Intel Xeon).", "r²SCAN+rVV10 single point, 3 runs (32 atoms): from 20 s (54 k-points) to 31 s (3×3×3 k-mesh, spin-polarised) on 16 vCPUs (AMD EPYC), summing to 72 s.", "r²SCAN+rVV10 single point (32 atoms, 12 k-points): 35 s on 4 vCPUs (AMD EPYC).", "r²SCAN+rVV10 relaxation, 2 runs (32 atoms, 5 steps): 14 s (8 k-points) and 34 s (3×3×3 k-mesh) on 16 vCPUs (AMD EPYC).", "r²SCAN+rVV10 single point with band energies, 2 runs (32 atoms, 3×3×3 k-mesh): 25 s (bands at 15 k-points) and 44 s (bands at 47 k-points) on 16 vCPUs (AMD EPYC).", "r²SCAN+rVV10+SOC single point with band energies (32 atoms, 12 k-points, bands at 11 k-points): 68 s on 16 vCPUs (AMD EPYC).", "Together these used 72 vCPU-minutes."]}}